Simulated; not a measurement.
{"formula": "YAgZn3", "space_group": "Cmcm", "property": "plasma frequency and Fermi velocity", "method": {"name": "r²SCAN", "program": "The DFT code and BoltzTraP2 26.3.1", "known_error": "In our tests on 28 metals, its plasma frequencies missed the measured ones by 13% in the median and were mostly too high, most of all in the magnets Fe and FeSn, at 1.7 and 2.6 times the measured."}, "notes": ["BoltzTraP2 interpolated the bands from 1264 irreducible k-points. The sums over the Fermi surface are at 300 K, without spin–orbit coupling. The plasma frequency is Drude's, unscreened. All electrons are taken to have one mean free path λ, which isn't calculated. Correlations that make electrons heavier are left out."], "values": {"plasma_frequency_eV": 4.91, "rms_fermi_velocity_1e5_m_per_s": 5.58, "resistivity_times_mean_free_path_1e-16_ohm_m2": 12.3, "lowest_plasma_frequency_eV": 4.31, "highest_plasma_frequency_eV": 5.32, "resistivity_times_mean_free_path_along_best_axis_1e-16_ohm_m2": 10.5, "resistivity_times_mean_free_path_along_worst_axis_1e-16_ohm_m2": 16.7}, "structure": {"cell": {"a": 6.321, "b": 10.3, "c": 5.718}, "sites": [["Y", "4c", 0, 0.2311, 0.25], ["Ag", "4c", 0, 0.9027, 0.25], ["Zn", "4c", 0, 0.659, 0.25], ["Zn", "8e", 0.2998, 0, 0]], "relaxed_in": "r²SCAN", "starting_structure": "a calculated one from the Alexandria database"}, "ground_state": {"method": "r²SCAN", "program": "dft", "energy_above_hull_meV_per_atom": 62, "magnetic_order": "none"}, "notes_on_the_results": {"notes": ["The plasma frequency is 5.32 eV along c, 5.05 along a and 4.31 along b, with a root mean square of 4.91. On their own k-mesh, these sums have 0.55 states per eV and atom at the Fermi level.", "The resistivity times λ is 10.5 × 10⁻¹⁶ Ω m² along c, 11.2 along a and 16.7 along b, with a harmonic mean of 12.3."]}, "run_times": {"this_property": ["r²SCAN single point with band energies, 7 runs (10 atoms, 240 k-points): from 9 s (bands at 80 k-points) to 32 s (bands at 1,264 k-points) on 16 vCPUs (AMD EPYC), summing to 1.9 min.", "BoltzTraP2, band interpolation and Boltzmann transport, 4 runs (10 atoms, 7 bands): from 8 s (80 irreducible k-points) to 16 s (1,264 irreducible k-points) on 4 vCPUs (AMD EPYC), summing to 45 s.", "Together these used 33 vCPU-minutes."]}}